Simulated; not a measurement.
{"formula": "Ti3NbZn4", "space_group": "Pmmm", "property": "magnetic ground state among collinear orders", "method": {"name": "r²SCAN", "program": "dft", "known_error": "On metals with no moment on V to Ni or in an f shell in our tests, it told rightly whether a magnet has a net moment or is an antiferromagnet in 4 of 7, gave moments to 7 of 18 that have no magnetic order, and made weak magnets' moments several times too large. Its competing phases and elements may have used any of our builds. Put on one zero, their energies agreed within 0.13 meV per atom in nine of ten, but about one magnetic run in fifty ended in another state."}, "notes": ["The moments are spins alone, and a site's is that within a sphere whose radius is about 0.4 of its atom's shortest bond.", "A label such as Ti1 counts that element's sites, in the structure's order."], "caution": "Some of these results are doubtful; see the notes after them.", "values": {"magnetic_order": "antiferromagnetic", "kind_of_order_is_decided_in_this_method": true, "net_moment_μB_per_formula_unit": 0.0, "site_moments_μB": {"Ti1": [0.44, -0.44]}, "list_of_orders": [{"order": "the ground state's order (spins opposed in all of the Ti1–Ti1 pairs at 4.54 Å and all at 9.07 Å)", "energy_meV_per_magnetic_atom": -8.3}, {"order": "spins opposed in all of the Ti1–Ti1 pairs at 4.54 Å and none at 9.07 Å", "energy_meV_per_magnetic_atom": -6.0}, {"order": "spins opposed in none of the Ti1–Ti1 pairs at 4.54 Å and all at 9.07 Å (0.2 μB on Ti)", "energy_meV_per_magnetic_atom": -1.9}, {"order": "parallel spins (0.2 μB on Ti)", "energy_meV_per_magnetic_atom": 0}]}, "structure": {"cell": {"a": 2.998, "b": 4.54, "c": 9.066}, "sites": [["Ti", "1a", 0, 0, 0], ["Ti", "2r", 0, 0.5, 0.252], ["Nb", "1c", 0, 0, 0.5], ["Zn", "1f", 0.5, 0.5, 0], ["Zn", "1h", 0.5, 0.5, 0.5], ["Zn", "2s", 0.5, 0, 0.2436]], "relaxed_in": "r²SCAN", "starting_structure": "a calculated one from the Alexandria database"}, "ground_state": {"method": "r²SCAN", "program": "dft", "energy_above_hull_meV_per_atom": 82}, "notes_on_the_results": {"notes": ["By their coarse meshes of k-points, the list's energies can be several meV off.", "Started from a learned potential's guess instead, DFT relaxes the crystal into another form, with space group Pmmm and 15.43 Å³ per atom, which is 64 meV per atom lower, and which the energy above the hull doesn't count. That form is antiferromagnetic, with moments of up to 0.78 μB within atomic spheres.", "Spins are parallel out to 3.00 Å, and opposed in all of the Ti1–Ti1 pairs at 4.54 Å and in all at 5.44 Å. The spins form alternating (011) layers, 4.1 Å apart. DFT often gives a metal weak moments that the real one lacks, so this one's may not be real.", "This is the lowest state found from nine collinear starts. The list's distances and energies, per magnetic atom, are from rougher runs with fewer k-points, on the structure relaxed from parallel spins. With the full k-points, and relaxed only where that promised a gain, this state lies 8.4 meV per magnetic atom below parallel spins. Relaxing this order promised next to no gain, so its structure is the one to which the parallel start relaxed. The list leaves out the state without moments, which lies at +0.8. The atoms that count as magnetic here are 1/3 of the Ti."]}}